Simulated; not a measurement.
{"formula": "Bi3In5S12", "space_group": "C2/m", "property": "point defect", "of": {"defect": "Sn on Bi's site", "site": ["Bi", "4i", 0.447, 0, 0.2903]}, "method": {"name": "HSE06 supercell at one k-point, with the atoms held where r²SCAN left them after a search in PBEsol, and corrected for its size", "program": "VASP 6.6.1, with our DFT code for the band gap and the permittivities, and pydefect 0.10.1 for the correction"}, "notes": ["Only the nearest neighbours are listed, so longer bonds may be left out.", "The remaining notes are on the crystal's structure and ground state.", "With spin–orbit coupling a gap in r²SCAN is usually too narrow, so it needn't be nearer the real one than the gap without."], "caution": "The crystal's structure or ground state is in some doubt; see the notes after the results.", "values": {"host_band_gap_eV": 2.09, "stable_charges": [1, -1], "transition_levels": [{"charges": "+1/-1", "above_valence_band_eV": 0.83, "below_conduction_band_eV": 1.26}]}, "structure": {"cell": {"a": 33.42, "b": 3.893, "c": 14.465, "beta": 90.37}, "sites": [["Bi", "4i", 0.1344, 0, 0.4855], ["Bi", "4i", 0.3228, 0, 0.7698], ["Bi", "4i", 0.447, 0, 0.2903], ["In", "2a", 0, 0, 0], ["In", "2c", 0, 0, 0.5], ["In", "4i", 0.0699, 0, 0.22], ["In", "4i", 0.2179, 0, 0.9161], ["In", "4i", 0.3264, 0, 0.2799], ["In", "4i", 0.4022, 0, 0.0058], ["S", "4i", 0.0057, 0, 0.3186], ["S", "4i", 0.0621, 0, 0.9013], ["S", "4i", 0.1144, 0, 0.6816], ["S", "4i", 0.1251, 0, 0.1028], ["S", "4i", 0.1931, 0, 0.3483], ["S", "4i", 0.2217, 0, 0.7372], ["S", "4i", 0.2277, 0, 0.0902], ["S", "4i", 0.3185, 0, 0.459], ["S", "4i", 0.3376, 0, 0.1016], ["S", "4i", 0.397, 0, 0.6897], ["S", "4i", 0.4473, 0, 0.473], ["S", "4i", 0.4661, 0, 0.8947]], "relaxed_in": "r²SCAN", "starting_structure": "a calculated one from the Materials Project"}, "ground_state": {"method": "r²SCAN", "program": "our DFT code", "energy_above_hull_meV_per_atom": 10, "magnetic_order": "none"}, "notes_on_the_results": {"notes": ["Charges from +1 to −1 were calculated, in a supercell of 120 atoms whose images lie 11.7 Å apart. There, at one mean-value k-point, away from Γ, VASP relaxed eleven defect structures with PBEsol, and then, with r²SCAN, the best at each charge that the defect held. A relaxation stops, often at its first step in the second functional, once it is predicted to gain under 4 meV more in the first or 8 meV in the second, and that gain is counted. One that runs out of steps may have up to 50 meV left. The size correction (after Kumagai and Oba) uses a static permittivity of 28 to 63 by axis. Of three sites it is on the one that is lowest at a charge of −1, by 0.18 and 0.29 eV in PBEsol. Its other charges were started only there, and on another site its levels may differ. Of the six sites that Bi has, only three were calculated.", "VASP then ran HSE06 on four of the defect's structures and on the perfect cell, with the atoms held. Those are the states that were stable in r²SCAN or might become so, and the hybrid hasn't tested any other charge. The valence-band top is the perfect cell's highest level, moved by r²SCAN's step from its k-point to the true top, and the gap of 2.1 eV is HSE06's by our DFT code. These values leave out spin–orbit coupling, which narrows the ground state's gap by 0.12 eV.", "As the Fermi level rises through the gap, the defect's charge goes from +1 to −1. (+1/−1) lies 0.83 eV above the valence-band top and 1.26 eV below the conduction-band bottom. It takes more than one electron at once (negative U), and there the charge 0 lies 0.21 eV higher.", "Counting from the valence-band top, the study from r²SCAN's energies, in the same gap, has (+1/−1) at 0.86 eV.", "At a charge of −1, it has 5 S at 2.67 to 2.97 Å, where Bi had 5 S at 2.64 to 2.86 Å. At a charge of +1, it has 5 S at 2.42 to 2.61 Å, where Bi had 5 S at 2.64 to 2.86 Å, and lies 0.6 Å off the site.", "The remaining notes are on the crystal's structure and ground state.", "The crystal's relaxation began in space group P1 with 40 atoms in the primitive cell, and ended within 0.03 Å of the higher symmetry of space group C2/m.", "The ground state's band edges weren't searched for again with spin–orbit coupling, so its gap with that may be too wide.", "Spin–orbit coupling narrows the gap in r²SCAN little, if at all. In our tests on such compounds of Pb, Bi or Po, that gap was typically 20 to 30% narrower than HSE06's, which may itself be too wide."], "on_the_method": {"known_error": "Twenty donors' levels were 0.13 eV from measured ones on average, but the eight deeper than 0.1 eV were 0.3 off and the worst 1.2."}}, "run_times": {"this_property": ["Our DFT code, r²SCAN single point, 2 runs (40 atoms): 12 s (10 k-points) and 76 s (48 k-points) on 16 vCPUs (Intel Xeon).", "Our DFT code, HSE06 single point with band energies (40 atoms, 6 k-points, bands at 4 k-points): 5.5 min on 32 vCPUs (Intel Xeon).", "Our DFT code, r²SCAN single point with band energies (40 atoms, 20 k-points, bands at 4 k-points): 17 s on 16 vCPUs (AMD EPYC).", "Our DFT code, r²SCAN DFPT Γ-point phonons, permittivity and Born charges with their ground state (40 atoms, 20 k-points, further k-points of its own for the field's response): 21 min on 16 vCPUs (Intel Xeon).", "Our DFT code, r²SCAN DFPT Γ-point phonons with their ground state (40 atoms, 64 k-points): 74 min on 16 vCPUs (Intel Xeon).", "pydefect, finite-size charge corrections, 19 runs: 2 to 5 s each on 4 vCPUs, summing to 65 s.", "Its runs, timed or not, include those on the perfect crystal, and the semilocal search for the defect's structures."]}}